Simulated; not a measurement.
{"formula": "Ca2TiVO6", "space_group": "C2/m", "property": "magnetic ordering temperature, exchange couplings and magnons", "method": {"name": "r²SCAN+U (U = 1.4 eV on Ti and 1 eV on V) fit to collinear orders' energies, with a classical Monte Carlo", "program": "The DFT code and UppASD 6.0.2", "known_error": "On oxides and fluorides with a U it was mostly too low, and came within a quarter of the measured ordering temperature for 7 of 9 in our first test but only 1 of 11 in a second, where it gave 0.1 to 2 times the measured one, and it was far too high for a ferromagnetic iodide."}, "notes": ["The couplings are from the energies of collinear orders, with the relaxed crystal held. 20 runs were made, in cells of up to 40 atoms. The k-meshes have 48 to 96 points.", "The Curie–Weiss temperature is much rougher than an ordering temperature, and can have the wrong sign where couplings compete.", "A coupling's neighbours are the number of such pairs that an atom of its first site has, on average.", "With the same couplings, quantum spins S would have mean-field and Curie–Weiss temperatures (S + 1)/S times as large as these classical ones.", "With a U the couplings and magnons may still be too strong. Classical spins order too low, which can hide that in the temperature.", "The remaining notes are on the crystal's structure and ground state.", "r²SCAN+U can choose the wrong magnetic order, or give one to a crystal that really has none.", "A U can give moments to a compound with one d electron that really has none, as it does the metal SrVO₃, and VO₂, whose ions really pair."], "caution": "Some of these results are doubtful; see the notes after them.", "values": {"neel_temperature_K": null, "mean_field_temperature_K": 47, "curie_weiss_temperature_K": -37, "model_keeps_the_order": true, "magnon_bandwidth_meV": 27, "fastest_magnon_speed_km_per_s": 15, "mean_spins_with_what_they_induce_μB": {"V": 1.0}, "chief_couplings": [{"pair": "V–V", "distance_Å": 5.35, "neighbours": 4, "spins": "half opposed", "J_meV": 0.23}, {"pair": "V–V", "distance_Å": 5.37, "neighbours": 4, "spins": "half opposed", "J_meV": 0.41}, {"pair": "V–V", "distance_Å": 5.43, "neighbours": 2, "spins": "opposed", "J_meV": -3.99}, {"pair": "V–V", "distance_Å": 5.43, "neighbours": 2, "spins": "opposed", "J_meV": -2.12}]}, "structure": {"cell": {"a": 9.222, "b": 5.422, "c": 5.431, "beta": 125.8}, "sites": [["Ca", "4i", 0.2499, 0, 0.7628], ["Ti", "2a", 0, 0, 0], ["V", "2d", 0, 0.5, 0.5], ["O", "4i", 0.2576, 0, 0.3388], ["O", "8j", 0.0447, 0.2493, 0.7963]], "relaxed_in": "r²SCAN+U (U = 1.4 eV on Ti and 1 eV on V)", "starting_structure": "a calculated one from the Alexandria database"}, "ground_state": {"method": "r²SCAN+U", "program": "dft", "energy_above_hull_meV_per_atom": 17, "magnetic_order": "antiferromagnetic"}, "notes_on_the_results": {"notes": ["They are fitted to E = −Σ J e·e over pairs of unit vectors, so a positive J favours parallel spins. There are 7 couplings, out to 9.2 Å, which take in those of longer bonds. Of the couplings, 3 are too small to tell from none, and taken as none. The fit misses the energies by 0.05 meV per spin, where those energies span 13 meV per spin.", "All of one atom's couplings add up to: V +12.2 meV. In such a sum each counts as positive where it favours this order. In the model, parallel spins lie 11 meV per spin above this order, with the structure held.", "In the model this order is stable against every small turn, so no spiral, canting or other order lies lower.", "In a classical Monte Carlo (UppASD) it orders at 15 K, against 47 K in mean field. In one direction the order has next to no stiffness, so the Monte Carlo's figure depends much on the shape of the sample that was simulated, and isn't given as a value.", "The magnons are from linear spin-wave theory without anisotropy. The long waves' speed in the slowest direction couldn't be settled.", "The remaining notes are on the crystal's structure and ground state.", "Another structure of this formula, one from Alexandria in space group P2_1/c, lies 11 meV per atom below the crystal."]}, "run_times": {"this_property": ["r²SCAN+U single point, 20 runs (spin-polarised): from 19 s (20 atoms, 90 k-points) to 81 s (40 atoms, 48 k-points) on 16 vCPUs (AMD EPYC), summing to 13 min.", "UppASD, classical Heisenberg Monte Carlo temperature scan with the model's ground state and spin waves (2 spins and 12 couplings per cell, supercells of some thousands of spins): 51 s on 16 vCPUs (AMD EPYC).", "Together these used 3.8 vCPU-hours."]}}